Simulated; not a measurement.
{"formula": "BaSr4U3O14", "space_group": "Cmce", "property": "orbital make-up of the electronic states", "method": {"name": "r²SCAN, with Löwdin's projections of the states", "program": "our DFT code", "known_error": "In our tests on 61 crystals, our DFT code and VASP agreed within 0.05 eV on a centre and 1 point on a share nine times in ten, but another choice of orbitals often changes a share by 10 to 60% of itself, and typically moves a centre by 0.1 eV, or by 0.3 for an early metal's d and 0.7 for a metal's p."}, "notes": ["Our DFT code projects the states on free atoms' orbitals, made orthogonal by Löwdin's method, and our own script averages over energy, so counts and shares are approximate.", "A shell's centre is the mean energy of the middle 80% of its filled states, over all its element's atoms, and its marks are the means around their 10% and 90% points. Its count includes its share of the bonds, so a formally empty shell has one too.", "What a shell has below the lowest energy that is counted, as in the 2s bands of N, O and F, is left out, so its count can be short.", "Energies are from the valence-band top, and states are counted down to −12 eV, or −17 for Ba 5p. A shell may have gaps between its marks, so its centre is a mean and needn't be a level. Weight in a distant band can pull a mark far out, and the centre too.", "In reality the 5f states of U are much changed by spin–orbit coupling and by correlation, which are left out, so their figures are only a rough guide.", "The shares of the highest filled and the lowest empty state are means over any states that are degenerate with them. Those within 0.3 eV can differ, since a flatter band nearby can outweigh that state.", "The rest of the states lies in shells that aren't named, such as most elements' outer s, or in no orbital, as between the atoms. Most metals' empty p shells aren't projected on, so their neighbours' counts and shares take in part of that weight.", "The empty d shells of Ba and Sr are projected on for the shares, and not for the counts.", "The d shells of Ba, Sr and U are wide enough to take in part of the neighbours' states, so their weight in the filled states can be too high.", "These states are calculated without spin–orbit coupling, which would split Ba 5p.", "The remaining notes are on the crystal's structure and ground state.", "Where empty 5f levels set the gap, that in r²SCAN can be far narrower than a hybrid functional's, and we haven't tested it against measurement.", "With spin–orbit coupling a gap in r²SCAN is usually too narrow, so it needn't be nearer the real one than the gap without."], "caution": "The crystal's structure or ground state is in some doubt; see the notes after the results.", "structure": {"cell": {"a": 11.394, "b": 11.399, "c": 11.001}, "sites": [["Ba", "4a", 0, 0, 0], ["Sr", "8e", 0.25, 0.0212, 0.25], ["Sr", "8f", 0, 0.2487, 0.2755], ["U", "4b", 0.5, 0, 0], ["U", "8c", 0.25, 0.25, 0], ["O", "8f", 0, 0.0651, 0.6632], ["O", "16g", 0.1267, 0.12, 0.4254], ["O", "16g", 0.1407, 0.1736, 0.1241], ["O", "16g", 0.1701, 0.1373, 0.8826]], "relaxed_in": "r²SCAN", "starting_structure": "a calculated one from the Materials Project"}, "values": {"filled_shells": {"Ba 5p": {"electrons_per_atom": 5.9, "centre_eV": -10.7, "lower_mark_eV": -10.9, "upper_mark_eV": -10.3}, "U 6d": {"electrons_per_atom": 1.7, "centre_eV": -3.0, "lower_mark_eV": -3.8, "upper_mark_eV": -1.9}, "U 5f": {"electrons_per_atom": 2.5, "centre_eV": -1.65, "lower_mark_eV": -2.7, "upper_mark_eV": -0.3}, "O 2p": {"electrons_per_atom": 4.8, "centre_eV": -1.83, "lower_mark_eV": -3.3, "upper_mark_eV": -0.4}}, "shares_within_0.3_eV_of_the_valence_band_top_percent": {"O 2p": 75, "U 5f": 13, "Sr 4d": 2, "the rest": 9}, "shares_within_0.3_eV_of_the_conduction_band_bottom_percent": {"U 5f": 98, "O 2p": 1}, "shares_of_the_highest_filled_state_percent": {"O 2p": 69, "U 5f": 18, "Sr 4d": 1, "the rest": 12}, "shares_of_the_lowest_empty_state_percent": {"U 5f": 98, "O 2p": 1, "Sr 4d": 1}}, "ground_state": {"method": "r²SCAN", "program": "our DFT code", "energy_above_hull_meV_per_atom": 0, "magnetic_order": "none"}, "notes_on_the_results": {"notes": ["The highest energy at which Ba 5p holds most of the states is −10.53 eV, and the next band begins 6.40 eV above that.", "The remaining notes are on the crystal's structure and ground state.", "The ground state's band edges weren't searched for again with spin–orbit coupling, so its gap with that may be too wide."]}, "run_times": {"this_property": ["Our DFT code, r²SCAN single point with density of states, 2 runs (44 atoms, 3×3×3 k-mesh, 245-point k-mesh for the density of states): 79 s to 1.8 min each on 16 vCPUs (AMD EPYC).", "Of these, the runs added for the analysis of the shells (methods run: r²SCAN) used 28 vCPU-minutes.", "Of these, the runs added for the analysis of the band edges (methods run: r²SCAN) used 21 vCPU-minutes.", "A calculation may also rest on runs that weren't added for it."]}}